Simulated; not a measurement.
{"material": "amorphous Zr₉₃Al₇ oxide", "family": "amorphous high-κ oxides", "design": {"base": "Zr", "second": "Al", "second_percent": 7, "third": null, "third_percent": 0, "fourth": null, "fourth_percent": 0, "nitrogen": 0}, "nominal_atomic_percent": {"Al": 2.36, "O": 66.27, "Zr": 31.37}, "method": "One cell of this glass, which learned potentials quenched from the melt and DFT then relaxed. One cell's values scatter about the glass's. Springs kept the hot anions from pairing. So fast a quench leaves more disorder than a real glass has, and the composition may really crystallise or unmix. VASP then calculated the cells in r²SCAN+rVV10 at one k-point, without spin. A cell counts as relaxed if no force is over 0.15 eV/Å. A learned potential proposes how the ions follow a strain or a field, and directions in which it slides are pinned. That can leave one cell's modulus a fifth too high. The moduli are Voigt's averages, an upper bound. Neighbours are counted within 1.32 times the cation's usual distance to its three nearest anions, and their means are over the cations. The mean bond length averages each kind of bond's median. The formation energy is from the elements' crystals and molecules, whose runs had their own cutoff and k-meshes, with no correction. The electrons' responses are plain r²SCAN's. The spectrum is of independent electrons on a finer mesh, with the empty bands raised by HSE06's shift. Tauc's line is fitted where α is 30,000 to 200,000 per cm, and no gap is given where it ends well below the cells' lowest transitions. The index is at 633 nm, from ε∞ in a finite field, with that spectrum's dispersion.", "check_against_measurements": {"summary": "Against measurements on dense films and bulk glasses of oxides and oxynitrides, this method's mean error, and its root-mean-square error in a change, were: density 1% low and 5% (45 cases); Young's modulus 18% low and 21% (29 cases); index 1% high and 3% (34 cases); dielectric constant κ 3% low and 37% (76 cases); Tauc gap 13% low and 23% (31 cases, and 1 with no value). Over amorphous materials of all sorts, they were 1% high and 2% for 50 bond lengths, and 1% high and 13% for 53 coordination numbers. No formation energy or thermal conductivity was compared.", "properties": {"density": {"bar": "met", "least_change_taken_as_resolved": "12%"}, "Young's modulus": {"bar": "missed, with an error in a change of 21% (23% among films), against a bar of 11% and 64% for predicting no change", "least_change_taken_as_resolved": "26%"}, "refractive index": {"bar": "missed, with an error in a change of 4.1% among films, against a bar of 3.5% and 19% for predicting no change", "least_change_taken_as_resolved": "7%"}, "dielectric constant κ": {"bar": "missed, with an error in a change of 37% (45% among films), against a bar of 15% and 90% for predicting no change", "least_change_taken_as_resolved": "57%"}, "Tauc gap": {"bar": "missed, with an error in a change of 23%, against a bar of 9% and 39% for predicting no change", "least_change_taken_as_resolved": "26%"}, "mean bond length": {"bar": "missed, with an error in a change of 2.7% among films, against a bar of 2% and 22% for predicting no change", "least_change_taken_as_resolved": "4%"}, "mean coordination number": {"bar": "missed, with an error in a change of 13% (15% among films), against a bar of 10% and 69% for predicting no change", "least_change_taken_as_resolved": "17%"}}}, "known_limit": "In the comparison with measurements, five of nine films with much La or Zr had a calculated κ of 1.6 to 1.8 times the measured one, though two of LaLuO₃ had a third too little. So a rise in κ that comes from adding either may not be real.", "atoms_in_the_cell": {"Al": 2, "O": 67, "Zr": 32}, "density_g_per_cm3": 5.397, "youngs_modulus_gpa": 143.776, "mean_coordination": 6.647, "mean_bond_length_angstrom": 2.126, "formation_energy_ev_per_atom": -3.654, "bulk_modulus_gpa": 141.908, "shear_modulus_gpa": 54.005, "failures": [], "structure_from_the_learned_potential": {"cubic_cell_side_angstrom": 10.765, "positions_angstrom": {"Al": [[0.574, 9.043, 2.368], [8.488, 7.075, 1.683]], "O": [[5.935, 0.355, 6.904], [9.284, 4.249, 9.025], [3.881, 1.481, 4.08], [9.863, 8.29, 1.727], [4.665, 7.194, 3.446], [6.686, 4.999, 9.278], [2.106, 3.338, 5.154], [9.271, 6.218, 3.098], [2.851, 0.709, 10.289], [10.089, 9.168, 10.042], [9.964, 3.425, 0.74], [7.826, 0.74, 1.999], [9.067, 2.134, 5.711], [7.394, 5.231, 6.684], [3.234, 0.938, 6.621], [7.375, 8.613, 1.475], [4.647, 7.75, 0.922], [3.707, 9.625, 3.157], [1.775, 2.86, 1.142], [1.414, 7.225, 2.606], [8.15, 7.635, 6.636], [4.136, 4.42, 3.87], [1.452, 5.818, 0.089], [4.686, 3.281, 6.334], [2.458, 6.884, 8.808], [0.784, 1.163, 5.624], [1.261, 9.358, 3.985], [7.184, 8.065, 4.227], [7.007, 6.077, 1.281], [3.206, 9.207, 5.722], [9.557, 4.795, 5.396], [3.708, 4.76, 1.393], [1.855, 1.133, 2.877], [0.92, 4.197, 3.106], [4.926, 7.388, 9.206], [1.334, 3.428, 9.418], [7.48, 10.544, 10.397], [5.289, 10.36, 1.209], [0.12, 9.52, 7.635], [3.545, 2.52, 8.519], [9.086, 1.571, 8.204], [4.059, 4.669, 9.716], [1.653, 9.65, 0.964], [6.792, 2.304, 4.287], [9.735, 2.418, 3.344], [7.59, 7.784, 9.357], [0.838, 1.089, 8.409], [5.484, 10.007, 9.047], [9.397, 5.97, 0.531], [2.271, 4.621, 7.332], [5.434, 1.77, 9.701], [0.025, 3.36, 7.094], [6.678, 5.259, 4.046], [10.46, 0.822, 0.041], [10.252, 10.659, 2.435], [2.794, 9.517, 8.533], [2.765, 6.768, 5.737], [4.198, 2.05, 1.455], [5.567, 8.173, 6.778], [7.84, 2.371, 10.321], [6.497, 3.589, 1.42], [8.216, 10.041, 7.644], [8.856, 10.344, 5.205], [10.399, 6.616, 8.08], [6.208, 10.427, 4.31], [4.793, 5.674, 7.248], [6.894, 2.697, 7.601]], "Zr": [[9.387, 8.278, 8.313], [3.284, 0.091, 1.543], [5.292, 3.818, 8.236], [2.806, 7.9, 4.038], [1.071, 10.179, 9.584], [6.045, 8.728, 10.459], [9.984, 0.4, 6.779], [2.886, 3.132, 2.965], [3.209, 3.003, 10.562], [10.753, 3.315, 4.885], [7.174, 0.854, 8.656], [1.902, 2.555, 7.24], [8.646, 3.7, 7.102], [3.559, 4.893, 5.761], [7.065, 9.373, 5.936], [5.558, 5.245, 2.442], [1.026, 5.442, 8.771], [8.292, 1.09, 3.957], [5.363, 1.619, 5.398], [9.01, 10.019, 0.918], [6.371, 1.614, 0.85], [10.256, 2.536, 9.611], [2.413, 0.139, 4.825], [4.008, 0.431, 8.506], [3.524, 6.408, 10.603], [6.574, 6.681, 7.898], [5.743, 8.884, 2.924], [0.11, 1.827, 1.824], [0.255, 5.677, 1.807], [8.124, 6.231, 4.844], [7.974, 4.468, 0.064], [3.605, 7.922, 7.383]]}}, "structure_relaxed_by_dft": {"cubic_cell_side_angstrom": 10.756, "positions_angstrom": {"Al": [[0.579, 9.02, 2.357], [8.47, 7.074, 1.685]], "O": [[5.913, 0.367, 6.916], [9.287, 4.249, 9.024], [3.857, 1.472, 4.064], [9.864, 8.267, 1.699], [4.657, 7.179, 3.461], [6.674, 4.998, 9.285], [2.106, 3.339, 5.137], [9.25, 6.23, 3.106], [2.85, 0.713, 10.276], [10.095, 9.17, 10.022], [9.955, 3.421, 0.743], [7.849, 0.76, 1.994], [9.056, 2.139, 5.709], [7.377, 5.232, 6.703], [3.24, 0.926, 6.584], [7.378, 8.612, 1.492], [4.629, 7.802, 0.948], [3.696, 9.617, 3.167], [1.776, 2.869, 1.138], [1.413, 7.211, 2.591], [8.144, 7.638, 6.636], [4.149, 4.374, 3.854], [1.444, 5.809, 0.084], [4.68, 3.276, 6.327], [2.458, 6.875, 8.803], [0.777, 1.173, 5.601], [1.246, 9.333, 3.984], [7.152, 8.068, 4.239], [6.984, 6.089, 1.282], [3.191, 9.181, 5.718], [9.537, 4.792, 5.402], [3.726, 4.832, 1.392], [1.853, 1.112, 2.844], [0.905, 4.187, 3.091], [4.933, 7.371, 9.225], [1.353, 3.411, 9.407], [7.466, 10.545, 10.405], [5.299, 10.375, 1.221], [0.123, 9.507, 7.603], [3.547, 2.503, 8.487], [9.083, 1.578, 8.195], [4.046, 4.655, 9.699], [1.668, 9.622, 0.958], [6.762, 2.317, 4.278], [9.731, 2.398, 3.346], [7.595, 7.785, 9.36], [0.843, 1.088, 8.383], [5.484, 9.999, 9.05], [9.374, 5.96, 0.53], [2.293, 4.606, 7.32], [5.413, 1.778, 9.706], [0.03, 3.371, 7.095], [6.681, 5.254, 4.068], [10.467, 0.828, 0.029], [10.265, 10.631, 2.412], [2.794, 9.514, 8.52], [2.741, 6.746, 5.731], [4.195, 2.053, 1.46], [5.564, 8.19, 6.801], [7.833, 2.365, 10.309], [6.504, 3.584, 1.431], [8.211, 10.041, 7.65], [8.841, 10.34, 5.201], [10.39, 6.598, 8.065], [6.192, 10.439, 4.323], [4.782, 5.69, 7.234], [6.892, 2.701, 7.608]], "Zr": [[9.389, 8.267, 8.297], [3.29, 0.078, 1.534], [5.283, 3.824, 8.224], [2.789, 7.875, 4.035], [1.087, 10.173, 9.573], [6.044, 8.724, 10.464], [9.975, 0.4, 6.771], [2.866, 3.109, 2.962], [3.214, 2.975, 10.536], [10.739, 3.32, 4.876], [7.17, 0.858, 8.662], [1.905, 2.545, 7.215], [8.64, 3.7, 7.102], [3.567, 4.887, 5.737], [7.048, 9.378, 5.943], [5.569, 5.205, 2.455], [1.036, 5.421, 8.753], [8.264, 1.102, 3.963], [5.337, 1.607, 5.382], [9.013, 10.004, 0.91], [6.369, 1.607, 0.854], [10.257, 2.533, 9.591], [2.398, 0.119, 4.808], [4.019, 0.424, 8.472], [3.529, 6.401, 10.624], [6.566, 6.687, 7.913], [5.724, 8.867, 2.925], [0.107, 1.829, 1.814], [0.248, 5.672, 1.786], [8.121, 6.239, 4.857], [7.965, 4.465, 0.062], [3.594, 7.89, 7.374]]}}, "run_times": ["melt and quench on the learned potential PET-MAD-S 1.6 (with VASP's single points, to correct its pressure), 6 runs (98 to 101 atoms): 3,954 to 9,248 s each on 4 vCPUs (AMD EPYC, Intel Xeon).", "r²SCAN+rVV10 relaxation in VASP, 6 runs (98 to 101 atoms): 296 to 1,331 s each on 16 vCPUs (AMD EPYC, Intel Xeon).", "r²SCAN response to a field in VASP, 4 runs (98 to 101 atoms): 1,624 to 3,110 s each on 16 vCPUs (AMD EPYC, Intel Xeon).", "r²SCAN+rVV10 force constants in VASP, 4 runs (98 to 101 atoms): 460 to 658 s each on 16 vCPUs (AMD EPYC, Intel Xeon).", "r²SCAN+rVV10 elastic constants in VASP, 6 runs (98 to 101 atoms): 687 to 1,087 s each on 16 vCPUs (AMD EPYC, Intel Xeon).", "HSE06 levels in VASP, 4 runs (98 to 101 atoms): 238 to 320 s each on 16 vCPUs (AMD EPYC, Intel Xeon).", "r²SCAN optical spectrum in VASP, 4 runs (98 to 101 atoms): 743 to 916 s each on 16 vCPUs (AMD EPYC, Intel Xeon)."]}